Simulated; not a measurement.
{"formula": "Mg(NH3)2Br2", "space_group": "Pnma", "property": "refractive index and optical absorption", "method": {"name": "r²SCAN+rVV10 by independent particles, moved to HSE06's gap, without excitons, local fields, phonons or spin–orbit coupling", "program": "dft", "known_error": "In our tests on 54 crystals with direct gaps over 1.2 eV, it missed the refractive index measured below the gap by 3% on average, while Abbe numbers were about a quarter too high, and absorption near the edge was often only half the measured."}, "notes": ["Local fields would lower the index and the absorption most for light polarised perpendicular to its chains.", "The onsets rest on HSE06's gap, which is too narrow in such halides, and leave out excitons, which lower a real edge and so take back part of that error. In our tests on five, that gap lay from 1.5 eV under the measured edge of absorption to 0.3 above it.", "The remaining notes are on the crystal's structure and ground state.", "The gap in r²SCAN+rVV10 is typically 20 to 30% too narrow, by our tests."], "caution": "Some of these results are doubtful; see the notes after them.", "structure": {"cell": {"a": 5.897, "b": 7.892, "c": 11.794}, "sites": [["Mg", "4c", 0.0018, 0.25, 0.0002], ["N", "4c", 0.2383, 0.25, 0.6236], ["N", "4c", 0.255, 0.25, 0.1291], ["H", "4c", 0.295, 0.25, 0.7051], ["H", "4c", 0.4172, 0.25, 0.0994], ["H", "8d", 0.1333, 0.1477, 0.6168], ["H", "8d", 0.2438, 0.1479, 0.1818], ["Br", "8d", 0.2227, 0.0017, 0.8857]], "relaxed_in": "r²SCAN+rVV10", "starting_structure": "a calculated one from the Materials Project"}, "values": {"refractive_index_at_long_wavelengths": 1.69, "electronic_permittivity": 2.86, "refractive_index_at_589_nm": 1.71, "refractive_index_at_589_nm_by_polarisation": {"along a": 1.71, "along b": 1.73, "along c": 1.71}, "birefringence_at_long_wavelengths": 0.023, "birefringence_at_589_nm": 0.024, "abbe_number": 43, "onset_of_direct_absorption_at_1_per_μm_eV": 5.73, "onset_above_band_gap_eV": 0.13, "onset_of_direct_absorption_at_10_per_μm_eV": 6.6, "direct_absorption_at_589_nm_per_μm": 0, "efficiency_of_an_ideal_solar_cell_0.5_μm_thick_by_direct_absorption_percent": 0.0}, "ground_state": {"method": "r²SCAN+rVV10", "program": "dft", "energy_above_hull_meV_per_atom": 0, "magnetic_order": "none"}, "notes_on_the_results": {"notes": ["Every transition is moved up by 0.73 eV, which makes the least direct gap 5.60 eV, as in HSE06. That is also its band gap.", "The transition across r²SCAN+rVV10's least direct gap, at Γ, is allowed: its Kane energy 2|p|²/m is 2.07 eV, as a mean over polarisations (0.00 along a, 0.00 along b and 6.2 along c). Another strong transition lies only 0.15 eV higher, and isn't counted.", "Some polarisation reaches 1 per μm at 5.62 eV, and at 6.10 eV all of them do, a spread of 0.48 eV. By axis, it is first reached at 5.76 eV along a, 6.10 eV along b and 5.62 eV along c.", "Up to 13 eV, the mean ε₂, smoothed, has peaks of 5.3 at 9.0 eV and 4.1 at 11.1 eV.", "Spin–orbit coupling, which is left out, narrows the band gap by 0.07 eV, and may move the onsets by as much."]}, "run_times": {"this_property": ["HSE06 single point with band energies (44 atoms, 18 k-points, bands at 6 k-points): 28 s on 16 vCPUs (AMD EPYC).", "r²SCAN+rVV10 single point with independent-particle optics, 2 runs (44 atoms, 36 k-points): 17 s (1 k-point for the optics, 79 empty bands) and 4.2 min (122 empty bands) on 16 vCPUs (AMD EPYC).", "Together these used 79 vCPU-minutes."]}}